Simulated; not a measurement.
{"formula": "Bi2O2(SO4)", "space_group": "C2/c", "property": "Seebeck coefficient against doping and temperature", "of": {"carriers": "electrons"}, "method": {"name": "Boltzmann equation at a constant relaxation time, on HSE06's bands with spin–orbit coupling, as our own script fitted them to its levels and r²SCAN's", "program": "The DFT code and BoltzTraP2 26.3.1"}, "notes": ["BoltzTraP2 interpolated the bands from 222 k-points that symmetry leaves distinct, and misses further points near the edges by about 1 meV.", "Each mass is that of one parabolic band with as many electrons and the same conductivity or Seebeck coefficient.", "The values without an axis are for grains of all orientations side by side. In so low a symmetry the axes are the conductivity's principal ones, which are found anew at each doping and temperature.", "While one sign of carrier conducts, the coefficient depends on how the relaxation time changes with energy, and not on its length. The second set of values has scattering in proportion to the density of states, which in doped crystals missed measurements by more, nearly always falling short, and sometimes had the wrong sign.", "Doping only moves the Fermi level in the static crystal's bands, which is crude at 10²¹ per cm³. Phonon drag and polarons are left out, and whether the crystal can be so doped or so heated isn't calculated.", "The remaining notes are on the crystal's structure and ground state.", "With spin–orbit coupling a gap in r²SCAN is usually too narrow, so it needn't be nearer the real one than the gap without."], "caution": "Some of these results are doubtful; see the notes after them.", "values": {"net_doping_per_cm3": [1e+18, 1e+19, 1e+20, 1e+21], "seebeck_coefficient_microvolt_per_K": {"300 K": [-536, -340, -160, -65], "600 K": [-649, -451, -261, -117], "900 K": [-720, -522, -327, -157]}, "seebeck_coefficient_with_scattering_by_density_of_states_microvolt_per_K": {"300 K": [-472, -277, -103, 4], "600 K": [-568, -371, -181, -39], "900 K": [-635, -437, -243, -85]}, "seebeck_coefficient_by_axis_microvolt_per_K": {"best conducting": {"300 K": [-538, -342, -162, -63], "600 K": [-647, -449, -258, -104], "900 K": [-708, -510, -315, -138]}, "second": {"300 K": [-528, -331, -148, -101], "600 K": [-615, -417, -224, -167], "900 K": [-774, -576, -381, -200]}, "third": {"300 K": [-544, -349, -175, -17], "600 K": [-696, -498, -311, -66], "900 K": [-674, -476, -281, -112]}}, "conductivity_over_relaxation_time_1e18_per_ohm_m_s": {"300 K": [0.02, 0.19, 1.8, 13], "600 K": [0.016, 0.15, 1.5, 11], "900 K": [0.012, 0.12, 1.2, 10]}, "conductivity_over_relaxation_time_by_axis_1e18_per_ohm_m_s": {"best conducting": {"300 K": [0.028, 0.28, 2.6, 19], "600 K": [0.022, 0.22, 2.1, 16], "900 K": [0.017, 0.17, 1.7, 13]}, "second": {"300 K": [0.02, 0.2, 1.8, 11], "600 K": [0.014, 0.13, 1.2, 11], "900 K": [0.011, 0.11, 1.1, 11]}, "third": {"300 K": [0.011, 0.11, 1.0, 7.9], "600 K": [0.011, 0.11, 1.1, 6.6], "900 K": [0.009, 0.089, 0.84, 5.5]}}, "fermi_level_above_the_conduction_band_bottom_eV": {"300 K": [-0.1, -0.04, 0.04, 0.19], "600 K": [-0.26, -0.14, -0.01, 0.16], "900 K": [-0.45, -0.27, -0.09, 0.13]}, "conductivity_mass_in_electron_masses": {"300 K": [1.4, 1.5, 1.6, 2.2], "600 K": [1.8, 1.8, 1.9, 2.5], "900 K": [2.3, 2.3, 2.3, 2.8]}, "seebeck_mass_in_electron_masses": {"300 K": [1.4, 1.4, 1.4, 2.2], "600 K": [1.7, 1.7, 1.7, 2.2], "900 K": [1.9, 1.9, 2.0, 2.2]}, "highest_power_factor_over_relaxation_time_1e10_W_per_m_K2_s": {"300 K": 5.3, "600 K": 16, "900 K": 25}, "doping_at_that_power_factor_per_cm3": {"300 K": 1e+21, "600 K": 1e+21, "900 K": 1e+21}, "seebeck_coefficient_at_that_power_factor_microvolt_per_K": {"300 K": -65, "600 K": -119, "900 K": -157}, "with_a_coefficient_of_at_least_100_microvolt_per_K": {"highest_power_factor_over_relaxation_time_1e10_W_per_m_K2_s": {"300 K": 4.7}, "doping_at_that_power_factor_per_cm3": {"300 K": 2e+20}, "seebeck_coefficient_at_that_power_factor_microvolt_per_K": {"300 K": -128}}, "gap_of_these_bands_eV": 3.4}, "structure": {"cell": {"a": 14.227, "b": 4.229, "c": 8.191, "beta": 106.66}, "sites": [["Bi", "8f", 0.1678, -0.0115, 0.0833], ["S", "4e", 0, 0.4499, 0.25], ["O", "8f", 0.0084, 0.246, 0.4006], ["O", "8f", 0.09, 0.3561, 0.7826], ["O", "8f", 0.248, 0.4735, 0.622]], "relaxed_in": "r²SCAN", "starting_structure": "a calculated one from the Open Quantum Materials Database"}, "ground_state": {"method": "r²SCAN", "program": "dft", "energy_above_hull_meV_per_atom": 0, "magnetic_order": "none"}, "notes_on_the_results": {"notes": ["The bands are r²SCAN's, corrected by a fit to HSE06's own levels at 37 k-points. Near the edges the fit misses a point that is left out of it by about 4 meV, on average.", "The bands have a gap of 3.40 eV, against a gap of 2.69 eV in r²SCAN with spin–orbit coupling.", "Within 0.3 eV of their bottom, the conduction bands have minima at the zone-boundary point k = (1, 0, 0) (one valley) and at a point near k = (0.31, 0.29, −0.52) (4 valleys, 0.24 eV higher). Here k is in the reciprocal axes of the conventional cell. Valleys with a barrier of under 15 meV between them count as one.", "The highest power factor is sought among the dopings of 10¹⁷ to 10²¹ per cm³ that give the coefficient the carriers' own sign, and leave the Fermi level within 0.5 eV of the gap. At 300 and 900 K it is still rising at one of those limits. At 300 K its coefficient is under 100 μV/K in size, so the carriers' own conduction of heat would leave a poor thermoelectric.", "The remaining notes are on the crystal's structure and ground state.", "Without spin–orbit coupling, a wide gap in r²SCAN of an oxide of Bi is typically within about 10% of the measured edge of absorption."], "on_the_method": {"known_error": "In our only tests with gaps over 1 eV in r²SCAN, on three oxides and TiCoSb, whose gaps reach 2.2 eV, it fell short of all 14 measured coefficients, typically by a third."}}, "run_times": {"this_property": ["r²SCAN+SOC single point with band energies, 5 runs (18 atoms, 36 k-points): from 12 s (bands at 7 k-points) to 36 s (bands at 82 k-points) on 16 vCPUs (AMD EPYC), summing to 2.2 min.", "Gaussian-process model of a hybrid's correction to the bands, 3 runs: 1 s each on 4 vCPUs (AMD EPYC), summing to 3 s.", "HSE06+SOC single point with band energies, 2 runs (18 atoms, 16 k-points, light settings): 2.3 min (bands at 12 k-points) and 3.2 min (bands at 18 k-points) on 16 vCPUs (AMD EPYC).", "BoltzTraP2, band interpolation and Boltzmann transport (18 atoms, 8 bands, 222 irreducible k-points): 3 s on 4 vCPUs (AMD EPYC).", "BoltzTraP2, band interpolation and search for valleys (18 atoms, 8 bands, 222 irreducible k-points): 2 s on 4 vCPUs (AMD EPYC).", "Together these used 2.1 vCPU-hours."]}}